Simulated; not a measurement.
{"formula": "YMg2ZnSn2", "space_group": "Pmc2_1", "property": "plasma frequency and Fermi velocity", "method": {"name": "r²SCAN", "program": "The DFT code and BoltzTraP2 26.3.1", "known_error": "In our tests on 28 metals, its plasma frequencies missed the measured ones by 13% in the median and were mostly too high, most of all in the magnets Fe and FeSn, at 1.7 and 2.6 times the measured."}, "notes": ["BoltzTraP2 interpolated the bands from 340 irreducible k-points. The sums over the Fermi surface are at 300 K, without spin–orbit coupling. The plasma frequency is Drude's, unscreened. All electrons are taken to have one mean free path λ, which isn't calculated. Correlations that make electrons heavier are left out."], "values": {"plasma_frequency_eV": 3.23, "rms_fermi_velocity_1e5_m_per_s": 5.09, "resistivity_times_mean_free_path_1e-16_ohm_m2": 26.0, "lowest_plasma_frequency_eV": 2.63, "highest_plasma_frequency_eV": 3.72, "resistivity_times_mean_free_path_along_best_axis_1e-16_ohm_m2": 19.2, "resistivity_times_mean_free_path_along_worst_axis_1e-16_ohm_m2": 37.2}, "structure": {"cell": {"a": 4.429, "b": 8.635, "c": 7.34}, "sites": [["Y", "2a", 0, 0.0515, 0], ["Mg", "2a", 0, 0.3341, 0.3768], ["Mg", "2b", 0.5, 0.4292, 0.0571], ["Zn", "2b", 0.5, 0.1812, 0.6689], ["Sn", "2a", 0, 0.349, 0.7701], ["Sn", "2b", 0.5, 0.1365, 0.2829]], "relaxed_in": "r²SCAN", "starting_structure": "a calculated one from the Alexandria database"}, "ground_state": {"method": "r²SCAN", "program": "dft", "energy_above_hull_meV_per_atom": 118, "magnetic_order": "none"}, "notes_on_the_results": {"notes": ["The plasma frequency is 3.72 eV along a, 3.26 along b and 2.63 along c, with a root mean square of 3.23. On their own k-mesh, these sums have 0.36 states per eV and atom at the Fermi level.", "The resistivity times λ is 19.2 × 10⁻¹⁶ Ω m² along a, 27.5 along b and 37.2 along c, with a harmonic mean of 26.0."]}, "run_times": {"this_property": ["r²SCAN single point with band energies, 5 runs (12 atoms, 168 k-points): from 21 s (bands at 140 k-points) to 46 s (bands at 340 k-points) on 16 vCPUs, summing to 2.6 min.", "BoltzTraP2, band interpolation and Boltzmann transport, 3 runs (12 atoms): from 3 s (5 bands, 60 irreducible k-points) to 4 s (6 bands, 340 irreducible k-points) on 4 vCPUs (AMD EPYC), summing to 10 s.", "Together these used 42 vCPU-minutes."]}}